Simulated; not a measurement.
{"formula": "Y2Co3Si5", "space_group": "Ibam", "property": "surface energy and work function", "of": {"face": "(1 1 0)", "terminations": ["half a plane of Y, with Si at 0.55 Å beneath it as cut", "half a plane of Y, with 2 Si at 0.70 Å beneath it as cut"]}, "method": {"name": "r²SCAN on a slab", "program": "dft", "known_error": "In our r²SCAN tests on four faces of Fe and Ni, work functions were 0.25 to 1.0 eV too low, and Fe's mean surface energy matched measurement; other magnets' are untested."}, "notes": ["The slab was started in the crystal's magnetic order, and no other was tried at the face.", "The surface stress is rough: in our test on one face of a metal, it went from 0.8 to 1.9 N/m with the mesh and the thickness.", "The moments are sizes, for each element's outermost atoms, however deep those lie. Each is within a sphere whose radius is about 0.4 of its atom's shortest bond, so a change in that bond at the face changes the value by that alone.", "The cut leaves half of one plane on each side, and a face that ends in a whole plane can have very different values.", "The cut breaks 19.7 Y–Si (2.82 to 3.07 Å), 14.8 Y–Co (2.97 to 3.25 Å), 12.3 Co–Si (2.26 to 2.56 Å) and 4.9 Si–Si (2.48 Å) bonds per nm², for the two new faces together.", "The slab's two sides differ, so its energy and stress are their means, and any pair of numbers is in the order of the terminations.", "The slab is bare and stoichiometric. A learned potential (PET-OMat) chose its cut and starting positions, from which r²SCAN relaxed it, with its middle held. A reconstruction may have been missed, and no other thickness was tried.", "The remaining notes are on the crystal's structure and ground state.", "r²SCAN can give a metal moments that are too large, or that the real one lacks, and can choose the wrong order."], "values": {"mean_surface_energy_J_per_m2": 1.95, "work_function_eV": [3.84, 3.95], "mean_tensile_surface_stress_averaged_over_directions_N_per_m": 0.9, "outer_atoms_move_out_from_slab_middle_A": [{"Y": -0.18}, {"Y": -0.17}], "moment_within_spheres_of_topmost_atoms_μB": [{"Co": {"least": 0.59, "greatest": 1.26}}, {"Co": 0.5}], "their_moment_within_spheres_in_the_crystal_μB": [{"Co": 0.64}, {"Co": 0.03}]}, "structure": {"cell": {"a": 9.453, "b": 11.221, "c": 5.534}, "sites": [["Y", "8j", 0.2344, 0.3666, 0], ["Co", "4a", 0, 0, 0.25], ["Co", "8j", 0.1089, 0.6376, 0], ["Si", "4b", 0.5, 0, 0.25], ["Si", "8g", 0, 0.2284, 0.25], ["Si", "8j", 0.1564, 0.1009, 0]], "relaxed_in": "r²SCAN", "starting_structure": "a calculated one from the Materials Project", "slab": {"atoms": 80, "thickness_A": 14.5, "surface_cell": {"a": 7.84, "b": 11.07, "gamma": 110.7}}}, "ground_state": {"method": "r²SCAN", "program": "dft", "energy_above_hull_meV_per_atom": 0, "magnetic_order": "ferromagnetic"}, "notes_on_the_results": {"notes": ["Another cut of this face gives 1.94 J/m², as the mean of its two sides."]}, "run_times": {"this_property": ["The learned potential PET-OMat, first guess at the structure, which DFT may not use (20 atoms): 14 s on 4 vCPUs (AMD EPYC).", "The learned potential PET-OMat, screening and relaxations of candidate slabs, 4 runs: from 9 s (at most 96 atoms) to 6.5 min (at most 96 atoms, 12 faces) on 16 vCPUs (AMD EPYC), summing to 11 min.", "r²SCAN relaxation in a fixed cell, 5 runs (spin-polarised, cell with vacuum): from 72 s (40 atoms, 28 k-points, 4 steps) to 13 min (80 atoms, 20 k-points, 6 steps) on 16 vCPUs (AMD EPYC), summing to 30 min.", "r²SCAN single point, 8 runs (spin-polarised): from 82 s (20 atoms, 720 k-points) to 9.6 min (120 atoms, 24 k-points, cell with vacuum) on 16 vCPUs (AMD EPYC), summing to 35 min.", "Together these used 20 vCPU-hours.", "These runs were for 4 cuts of its faces together."]}}